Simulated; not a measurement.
{"formula": "YAsS4", "space_group": "P-1", "property": "band gap under pressure", "method": {"name": "r²SCAN+rVV10, from cells of slightly less and more volume with the shape and atoms relaxed, at 0 K", "program": "dft", "known_error": "In our tests of r²SCAN on nine mostly stiff crystals without moments, the gap's dE/d ln V was on average 1.0 eV from the measured one and its dE/dP 7 meV per GPa, though a soft crystal's error per GPa can be many times that."}, "notes": ["Its molecules, chains or layers are only weakly bound to one another, so the modulus, and any slope per GPa, is rough.", "The remaining notes are on the crystal's structure and ground state.", "The gap in r²SCAN+rVV10 is typically 20 to 30% too narrow, by our tests."], "values": {"gap_slope_with_pressure_meV_per_GPa": -131, "gap_slope_with_log_volume_eV": 2.45, "least_direct_gap_slope_with_log_volume_eV": 2.43, "hydrostatic_bulk_modulus_GPa": 18.8}, "structure": {"cell": {"a": 6.577, "b": 6.656, "c": 6.823, "alpha": 85.2, "beta": 87.94, "gamma": 81.31}, "sites": [["Y", "2i", 0.2066, 0.2015, 0.0695], ["As", "2i", 0.3087, 0.7633, 0.7933], ["S", "2i", 0.079, 0.0348, 0.7386], ["S", "2i", 0.115, 0.5279, 0.7682], ["S", "2i", 0.3991, 0.7744, 0.0984], ["S", "2i", 0.4215, 0.2607, 0.3897]], "relaxed_in": "r²SCAN+rVV10", "starting_structure": "a calculated one from the Alexandria database"}, "ground_state": {"method": "r²SCAN+rVV10", "program": "dft", "energy_above_hull_meV_per_atom": 67, "band_gap_eV": 1.68, "magnetic_order": "none"}, "notes_on_the_results": {"notes": ["With 2% less and more volume (steps of 0.02 in ln V), and the shape and atoms relaxed, the pressure changes by +0.41 and −0.34 GPa, which is a bulk modulus of 18.8 GPa. Each 1% of volume changes a by 0.13%, b by 0.20% and c by 0.65%, and the angles too.", "The r²SCAN+rVV10 gap changes by −50 meV when squeezed and by +48 meV when stretched, so dE/d ln V is 2.45 eV and dE/dP is −130.6 meV per GPa.", "The least direct gap changes by −50 meV when squeezed and by +48 meV when stretched, so its dE/d ln V is 2.43 eV and its dE/dP is −129.7 meV per GPa."]}, "run_times": {"this_property": ["r²SCAN+rVV10 relaxation in a fixed cell, 11 runs (12 atoms, 144 k-points): from 11 s (1 step) to 45 s (6 steps) on 16 vCPUs (Intel Xeon), summing to 4.8 min.", "r²SCAN+rVV10 single point with band energies, 3 runs (12 atoms, 36 k-points): from 7 s (bands at 88 k-points) to 11 s (bands at 85 k-points) on 16 vCPUs (Intel Xeon), summing to 25 s.", "Together these used 83 vCPU-minutes."]}}